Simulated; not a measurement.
{"formula": "BaIn2Sb2", "space_group": "R-3m", "property": "orbital make-up of the electronic states", "method": {"name": "r²SCAN+rVV10, with Löwdin's projections of the states", "program": "our DFT code", "known_error": "In our tests on 61 crystals, our DFT code and VASP agreed within 0.05 eV on a centre and 1 point on a share nine times in ten, but another choice of orbitals often changes a share by 10 to 60% of itself, and typically moves a centre by 0.1 eV, or by 0.3 for an early metal's d and 0.7 for a metal's p."}, "notes": ["Our DFT code projects the states on free atoms' orbitals, made orthogonal by Löwdin's method, and our own script averages over energy, so counts and shares are approximate.", "A shell's centre is the mean energy of the middle 80% of its filled states, over all its element's atoms, and its marks are the means around their 10% and 90% points. Its count includes its share of the bonds, so a formally empty shell has one too.", "Energies are from the Fermi level, and states are counted down to −17 eV. A shell may have gaps between its marks, so its centre is a mean and needn't be a level. Weight in a distant band can pull a mark far out, and the centre too.", "Densities of states are of both spins, and are converged to about 5%, except beside narrow peaks and in dips. Those at the Fermi level are averaged over about 0.1 eV, so beside a steep edge they take in its tail.", "The rest of the states lies in shells that aren't named, such as most elements' outer s, or in no orbital, as between the atoms. Most metals' empty p shells aren't projected on, so their neighbours' counts and shares take in part of that weight.", "The empty d shell of Ba is projected on for the shares, and not for the counts.", "The d shell of Ba is wide enough to take in part of the neighbours' states, so its weight at the Fermi level can be too high.", "These states are calculated without spin–orbit coupling, which would split Ba 5p, In 5p and Sb 5p.", "The remaining notes are on the crystal's structure and ground state.", "The ground state's two gaps alone don't show whether spin–orbit coupling has inverted the bands."], "caution": "The crystal's structure or ground state is in some doubt; see the notes after the results.", "values": {"filled_shells": {"Ba 5p": {"electrons_per_atom": 6.0, "centre_eV": -14.53, "lower_mark_eV": -14.7, "upper_mark_eV": -14.1}, "In 5s": {"electrons_per_atom": 1.2, "centre_eV": -6.38, "lower_mark_eV": -10.2, "upper_mark_eV": -3.4}, "In 5p": {"electrons_per_atom": 1.9, "centre_eV": null, "lower_mark_eV": null, "upper_mark_eV": -1.7}, "Sb 5s": {"electrons_per_atom": 1.6, "centre_eV": -9.8, "lower_mark_eV": -10.8, "upper_mark_eV": -6.7}, "Sb 5p": {"electrons_per_atom": 4.0, "centre_eV": -2.88, "lower_mark_eV": -5.9, "upper_mark_eV": -1.5}}, "states_at_the_fermi_level_per_eV_per_atom": 0.004, "mean_states_per_eV_per_atom_in_ranges_from_the_fermi_level": {"−1.5 to 0 eV": 0.15, "−0.3 to 0 eV": 0.007, "0 to 0.3 eV": 0.009, "0 to 1.5 eV": 0.49}, "shares_at_the_fermi_level_percent": {"Sb 5p": 52, "In 5s": 18, "Sb 5s": 10, "In 5p": 10, "Ba 5d": 6, "the rest": 5}, "states_at_the_fermi_level_per_eV_per_atom_of_its_element": {"Ba 5d": 0.001, "In 5s": 0.002, "In 5p": 0.001, "Sb 5s": 0.001, "Sb 5p": 0.005}}, "structure": {"cell": {"a": 4.621, "c": 28.648}, "sites": [["Ba", "3a", 0, 0, 0], ["In", "6c", 0, 0, 0.4515], ["Sb", "6c", 0, 0, 0.255]], "relaxed_in": "r²SCAN+rVV10", "starting_structure": "a calculated one from the Open Quantum Materials Database"}, "ground_state": {"method": "r²SCAN+rVV10", "program": "our DFT code", "energy_above_hull_meV_per_atom": 0, "magnetic_order": "none"}, "notes_on_the_results": {"notes": ["Part of In 5p lies far down, among the s bands, which pull its lower mark down to −9.9 eV, and can pull its centre too, which comes out at −3.95 eV, so neither is given as a value.", "Within 1.5 eV of the Fermi level the density of states, per eV and atom and averaged over about 0.1 eV, is highest (1.21) at +0.90 eV. It stays above half of that from +0.68 to +1.08 eV. Within 1.5 eV of the Fermi level it is lowest (0.002) at +0.05 eV.", "The remaining notes are on the crystal's structure and ground state.", "The ground state's bands, in r²SCAN+rVV10, touch or overlap only slightly, and that functional can close a real gap."]}, "run_times": {"this_property": ["Our DFT code, r²SCAN+rVV10 single point with density of states, 2 runs (5 atoms, 8×8×8 k-mesh, 17×17×17 k-mesh for the density of states): 20 to 23 s each on 16 vCPUs (AMD EPYC).", "Of these, the runs added for the analysis of the shells (methods run: r²SCAN+rVV10) used 6.1 vCPU-minutes.", "Of these, the runs added for the analysis of the Fermi level (methods run: r²SCAN+rVV10) used 5.3 vCPU-minutes.", "A calculation may also rest on runs that weren't added for it."]}}